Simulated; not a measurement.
{"formula": "YIrC", "space_group": "P4_2/mmc", "property": "relaxed structure and formation energy", "method": {"name": "r²SCAN", "program": "dft", "known_error": "On alloys and other crystals with few anions or none in our tests, it missed measured formation enthalpies by 0.05 eV per atom and volumes by 1.5% on average. Its competing phases and elements may have used any of our builds. Put on one zero, their energies agreed within 0.13 meV per atom in nine of ten, but about one magnetic run in fifty ended in another state."}, "notes": ["A learned potential took the relaxation's first steps, and DFT finished it. No distortion of lower symmetry was looked for, except any that an order of spins or orbitals brings, so the crystal may be unstable against one.", "The values with spin–orbit coupling rest on a further run, with no atom moved and the spins started along c. All the others leave it out.", "The hull is built from a list of measured and predicted phases of these elements, in the same method. Most of those were relaxed by a learned potential and then loosely by DFT, which in a few left the potential's cell as it was.", "In our tests the cohesive energies of 22 transition metals missed by 0.4 eV per atom on average, and a compound carries its elements' errors in proportion.", "The states at the Fermi level are averaged over about 0.1 eV.", "The formation energy is relative to hcp Y (ferromagnetic in r²SCAN, unlike the real metal; the moments lower that metal by about 40 meV per Y atom), fcc Ir and graphite.", "Our list of phases has no other structure of this formula, so none was compared."], "caution": "Some of these results are doubtful; see the notes after them.", "values": {"formation_energy_eV_per_atom": -0.622, "energy_above_hull_meV_per_atom": 21, "cohesive_energy_eV_per_atom": 6.91, "band_gap_eV": 0.0, "states_at_fermi_level_per_eV_per_atom": 0.39, "unenhanced_sommerfeld_coefficient_mJ_per_K2_per_mol_of_atoms": 0.91, "density_g_per_cm3": 9.81, "volume_Å3_per_atom": 16.55, "magnetic_order": "ferromagnetic", "kind_of_order_is_decided_in_this_method": false, "formation_energy_with_spin_orbit_eV_per_atom": -0.62, "band_gap_with_spin_orbit_eV": 0.0, "dimensions_of_bonding": 3, "is_polar": false, "nearest_neighbours_Å": {"Ir–C": 1.91, "Y–C": 2.56}, "neighbours": {"Y": "4 C at 2.56 Å, 8 Ir at 3.19 Å and 2 Y at 3.40 Å [YC₄ tetrahedron, angles 97 to 116°]", "Ir": "2 C at 1.91 Å (180° apart) and 8 Y at 3.19 Å", "C": "2 Ir at 1.91 Å (180° apart) and 4 Y at 2.56 Å [CIr₂Y₄ octahedron, angles 83 to 97°]"}, "shortest_distances_of_other_pairs_Å": {"Ir–Ir": 3.4}, "lowest_mixture_of_other_formulas": [{"formula": "YIr2", "space_group": "Fd-3m", "share_of_atoms": 0.5, "formation_energy_eV_per_atom": -0.872, "structure_is_from": "the Materials Project"}, {"formula": "Y4C7", "space_group": "P2_1/c", "share_of_atoms": 0.458, "formation_energy_eV_per_atom": -0.451, "structure_is_from": "the Materials Project"}, {"formula": "C", "share_of_atoms": 0.042}], "energy_above_that_mixture_meV_per_atom": 21}, "structure": {"cell": {"a": 3.824, "c": 6.79}, "sites": [["Y", "2e", 0, 0, 0.25], ["Ir", "2b", 0.5, 0.5, 0], ["C", "2c", 0, 0.5, 0]], "relaxed_in": "r²SCAN", "before_relaxation": {"source": "a guess, made by putting other elements into another crystal's structure, and relaxing or resizing it with learned potentials", "space_group": "P4_2/mmc", "cell": {"a": 3.834, "c": 6.758}, "sites": [["Y", "2e", 0, 0, 0.25], ["Ir", "2b", 0.5, 0.5, 0], ["C", "2c", 0, 0.5, 0]]}}, "notes_on_the_results": {"notes": ["Through its 4 C, Y shares edges with 2 Y, and corners with 8 Y (Y–C–Y 97 to 180°). That count leaves out Ir.", "The relaxed crystal is itself among the listed phases, one built by analogy with a form of YCoC.", "The magnetic order is undecided, since the lowest states are too close to rank with confidence. DFT often gives a metal weak moments that the real one lacks, so this one's may not be real.", "Its states at the Fermi level have no value with spin–orbit coupling, since the ground state and the further runs with it and without it don't all have the same net moment, which may or may not be the coupling's doing."]}, "run_times": {"relaxation_and_ground_state": ["The learned potential PET-MAD, first guess at the structure, which DFT may not use (6 atoms): 9 s on 4 vCPUs (AMD EPYC).", "r²SCAN single point, 14 runs: from 4 s (6 atoms, 405 k-points, light settings) to 39 s (12 atoms, 196 k-points, spin-polarised, light settings) on 4 vCPUs (AMD EPYC), summing to 3.1 min.", "r²SCAN relaxation (6 atoms, 384 k-points, 5 steps): 13 s on 4 vCPUs (AMD EPYC).", "r²SCAN relaxation, 3 runs (6 atoms): from 7 s (384 k-points, spin-polarised, 4 steps) to 12 s (810 k-points, spin-polarised, 5 steps) on 16 vCPUs (AMD EPYC), summing to 27 s.", "r²SCAN single point with band energies (6 atoms, 810 k-points, bands at 209 k-points, spin-polarised): 9 s on 16 vCPUs (AMD EPYC).", "r²SCAN single point with density of states, 2 runs (6 atoms, 216 k-points, 1,728-point k-mesh for the density of states, spin-polarised): 13 to 16 s each on 4 vCPUs (AMD EPYC).", "r²SCAN+SOC single point with density of states (6 atoms, 216 k-points, 1,728-point k-mesh for the density of states): 16 s on 16 vCPUs (AMD EPYC).", "Together these used 30 vCPU-minutes."]}}